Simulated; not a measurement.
{"formula": "SrCaAuBi", "space_group": "F-43m", "property": "spin–orbit splittings at the band edges", "method": {"name": "r²SCAN with spin–orbit coupling", "program": "dft", "known_error": "In our tests on 11 semiconductors with no atom heavier than tellurium, r²SCAN's split-off energies were typically 5% under the measured ones (in Carrier and Wei, arXiv:cond-mat/0403409), while its gaps are usually too narrow, and its spin splittings have had only one test against measurement (Sakano et al., arXiv:1205.3005)."}, "notes": ["The bands, and so the gap, were made self-consistent with spin–orbit coupling, with no atom moved.", "Coordinates of k are in the reciprocal axes of the conventional cell.", "The remaining notes are on the crystal's structure and ground state.", "The ground state's two gaps alone don't show whether spin–orbit coupling has inverted the bands.", "Without spin–orbit coupling, the gap in r²SCAN+rVV10 of a compound of Pb, Bi or Po can be far wider than the real one, as it is in PbTe and Bi₂Te₃.", "With spin–orbit coupling a gap in r²SCAN+rVV10 is usually too narrow, unless the bands are inverted, so it needn't be nearer the real one than the gap without."], "caution": "Some of these results are doubtful; see the notes after them.", "structure": {"cell": {"a": 7.726}, "sites": [["Sr", "4a", 0, 0, 0], ["Ca", "4b", 0.5, 0.5, 0.5], ["Au", "4c", 0.25, 0.25, 0.25], ["Bi", "4d", 0.75, 0.75, 0.75]], "relaxed_in": "r²SCAN+rVV10", "starting_structure": "a calculated one from the Alexandria database"}, "values": {"r²SCAN_gap_without_the_coupling_eV": 0.51, "r²SCAN_gap_with_the_coupling_eV": 0.24, "valence_top_at": "near k = (0.52, 0.49, 0.48)", "conduction_bottom_at": "near k = (0.52, 0.5, 0.48)", "valence_spin_splitting_meV": 80, "valence_spin_splitting_coefficient_α_eV_Å": 2.4, "conduction_spin_splitting_meV": 120, "conduction_spin_splitting_coefficient_α_eV_Å": 2.9}, "ground_state": {"method": "r²SCAN+rVV10", "program": "dft", "energy_above_hull_meV_per_atom": 54, "magnetic_order": "none"}, "notes_on_the_results": {"notes": ["In so narrow a gap the coupling may have inverted the bands, which this calculation doesn't check.", "Without the coupling, neither edge is a threefold level that lies clear of the other bands, so no split-off energy is given.", "Spins at the valence edge: the band's two branches lie 80 meV apart. The edge lies 0.018 Å⁻¹ from L, where time reversal makes them meet, and 24 meV higher than the band there. Near L they part by 2αk, with a linear coefficient α of 2.42 eV Å across [1 1 1] and next to nothing along it. The spins circle round the point at right angles to k, in Rashba's pattern. Their component along any one axis makes up at most 50% of their squared length, with each direction of k weighted by its splitting squared. The points that are equivalent to it, or nearly, have other axes, and over them all the share is 33%. Rashba's pattern makes up 100% of the spins' squared length, with the same weights.", "Spins at the conduction edge: the band's two branches lie 119 meV apart. The edge lies 0.024 Å⁻¹ from L, where time reversal makes them meet, and 41 meV lower than the band there. Near L they part by 2αk, with a linear coefficient α of 2.94 eV Å across [1 1 1] and next to nothing along it. The spins circle round the point at right angles to k, in Rashba's pattern. Their component along any one axis makes up at most 50% of their squared length, with each direction of k weighted by its splitting squared. The points that are equivalent to it, or nearly, have other axes, and over them all the share is 33%. Rashba's pattern makes up 100% of the spins' squared length, with the same weights."]}, "run_times": {"this_property": ["r²SCAN single point, 2 runs (4 atoms): 5 s (5×5×5 k-mesh) and 5 s (7×7×7 k-mesh) on 4 vCPUs (AMD EPYC).", "r²SCAN single point with band energies, 4 runs (4 atoms, 6×6×6 k-mesh): from 8 s (bands at 47 k-points) to 11 s (bands at 30 k-points) on 4 vCPUs (AMD EPYC), summing to 36 s.", "r²SCAN+SOC single point with band energies (4 atoms, 5×5×5 k-mesh, with a search for the band edges over many further k-points): 15 s on 16 vCPUs (AMD EPYC).", "Together these used 7.1 vCPU-minutes."]}}